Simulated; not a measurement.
{"formula": "Y2ScSi2", "space_group": "P4/mbm", "property": "plasma frequency and Fermi velocity", "method": {"name": "r²SCAN", "program": "The DFT code and BoltzTraP2 26.3.1", "known_error": "In our tests on 28 metals, its plasma frequencies missed the measured ones by 13% in the median and were mostly too high, most of all in the magnets Fe and FeSn, at 1.7 and 2.6 times the measured."}, "notes": ["BoltzTraP2 interpolated the bands from 110 irreducible k-points. The sums over the Fermi surface are at 300 K, without spin–orbit coupling. The plasma frequency is Drude's, unscreened. All electrons are taken to have one mean free path λ, which isn't calculated. Correlations that make electrons heavier are left out.", "These are the figures of the magnetic order that is given, and can change much with that order."], "caution": "The crystal's structure or ground state is in some doubt; see the notes after the results.", "values": {"plasma_frequency_eV": 2.32, "rms_fermi_velocity_1e5_m_per_s": 2.95, "resistivity_times_mean_free_path_1e-16_ohm_m2": 29.4, "lowest_plasma_frequency_eV": 2.12, "highest_plasma_frequency_eV": 2.41, "resistivity_times_mean_free_path_along_best_axis_1e-16_ohm_m2": 27.2, "resistivity_times_mean_free_path_along_worst_axis_1e-16_ohm_m2": 35.1, "spin_polarisation_of_current_percent": 19}, "structure": {"cell": {"a": 7.253, "c": 4.243}, "sites": [["Y", "4g", 0.176, 0.676, 0], ["Sc", "2b", 0, 0, 0.5], ["Si", "4h", 0.3797, 0.8797, 0.5]], "relaxed_in": "r²SCAN", "starting_structure": "a calculated one from the Open Quantum Materials Database"}, "ground_state": {"method": "r²SCAN", "program": "dft", "energy_above_hull_meV_per_atom": 0, "magnetic_order": "ferromagnetic", "kind_of_order_is_decided_in_this_method": false}, "notes_on_the_results": {"notes": ["The plasma frequency is 2.41 eV in the ab plane and 2.12 along c, with a root mean square of 2.32.", "The resistivity times λ is 27.2 × 10⁻¹⁶ Ω m² in the ab plane and 35.1 along c, with a harmonic mean of 29.4.", "The mean plasma frequency is 1.79 eV for the majority spin and 1.47 eV for the minority spin, which add in squares. In these sums the two spins have 0.30 and 0.22 states per eV and atom, with root-mean-square velocities of 3.00 and 2.88 × 10⁵ m/s. With one relaxation time, the current's spin polarisation is 19%, in favour of the majority spin.", "The remaining notes are on the crystal's structure and ground state.", "The magnetic order is undecided, since a rougher run with opposed spins, which are slight within the atomic spheres, ended near or below parallel spins and wasn't followed up. DFT often gives a metal weak moments that the real one lacks, so this one's may not be real."]}, "run_times": {"this_property": ["r²SCAN single point with band energies, 3 runs (10 atoms, 384 k-points, spin-polarised): from 17 s (bands at 48 k-points) to 31 s (bands at 320 k-points) on 16 vCPUs (AMD EPYC), summing to 68 s.", "BoltzTraP2, band interpolation and Boltzmann transport, 2 runs (10 atoms, 14 bands): 4 s (48 irreducible k-points) and 4 s (110 irreducible k-points) on 4 vCPUs (AMD EPYC).", "Together these used 19 vCPU-minutes."]}}